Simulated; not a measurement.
{"formula": "TaW8Mo3", "space_group": "C2/m", "property": "surface energy and work function", "of": {"face": "(0 0 1)", "terminations": ["W2Mo, with W2Mo at 2.23 Å and TaW2 at 4.49 Å beneath it as cut", "W2Mo, with TaW2 at 2.26 Å beneath it as cut"]}, "method": {"name": "r²SCAN on a slab", "program": "dft", "known_error": "In our r²SCAN tests, work functions were 0.2 eV too low on average and up to 0.7 (37 faces of 16 crystals), and five elements' mean surface energies within 21% of measurement; compounds' are untested."}, "notes": ["The surface stress is rough: in our test on one face of a metal, it went from 0.8 to 1.9 N/m with the mesh and the thickness.", "The cut breaks 28.1 W–Mo (2.73 to 3.17 Å), 23.4 W–W (2.72 to 3.15 Å) and 4.7 Mo–Mo (2.74 Å) bonds per nm², for the two new faces together.", "The slab's two sides differ, so its energy and stress are their means, and any pair of numbers is in the order of the terminations.", "The slab is bare and stoichiometric. A learned potential (PET-OMat) chose its cut and starting positions, from which r²SCAN relaxed it, with its middle held. A reconstruction may have been missed, and no other thickness was tried.", "The values leave out spin–orbit coupling."], "values": {"mean_surface_energy_J_per_m2": 3.39, "work_function_eV": [4.73, 4.72], "mean_tensile_surface_stress_averaged_over_directions_N_per_m": 4.1, "outer_atoms_move_out_from_slab_middle_A": [{"W": -0.09, "Mo": -0.07}, {"Mo": -0.07, "W": -0.08}]}, "structure": {"cell": {"a": 9.526, "b": 4.487, "c": 9.526, "beta": 109.47}, "sites": [["Ta", "2a", 0, 0, 0], ["W", "4i", 0.0829, 0, 0.7476], ["W", "4i", 0.1667, 0, 0.5009], ["W", "4i", 0.2513, 0, 0.2525], ["W", "4i", 0.3313, 0, 0.0002], ["Mo", "2d", 0, 0.5, 0.5], ["Mo", "4i", 0.4163, 0, 0.7489]], "relaxed_in": "r²SCAN", "starting_structure": "a calculated one from the Alexandria database", "slab": {"atoms": 24, "thickness_A": 18.0, "surface_cell": {"a": 4.49, "b": 5.27, "gamma": 115.2}}}, "ground_state": {"method": "r²SCAN", "program": "dft", "energy_above_hull_meV_per_atom": 21, "magnetic_order": "none"}, "notes_on_the_results": {"notes": ["Another cut of this face gives 3.34 J/m², as the mean of its two sides."]}, "run_times": {"this_property": ["The learned potential PET-OMat, first guess at the structure, which DFT may not use (12 atoms): 13 s on 4 vCPUs (Intel Xeon).", "The learned potential PET-OMat, screening and relaxations of candidate slabs, 3 runs (at most 112 atoms): from 59 s (1 face) to 3.1 min (17 faces) on 16 vCPUs (AMD EPYC), summing to 5.5 min.", "r²SCAN relaxation in a fixed cell, 2 runs (24 atoms, 81 k-points, cell with vacuum, 6 steps): 43 to 80 s each on 16 vCPUs.", "r²SCAN relaxation in a fixed cell (36 atoms, 36 k-points, cell with vacuum, 7 steps): 7 s on one H100 GPU.", "r²SCAN single point, 5 runs: from 38 s (12 atoms, 1,352 k-points) to 93 s (36 atoms, 78 k-points, cell with vacuum) on 16 vCPUs, summing to 6.0 min.", "r²SCAN relaxation in a fixed cell, 4 runs (cell with vacuum): from 81 s (36 atoms, 36 k-points, 8 steps) to 12 min (72 atoms, 20 k-points, 12 steps) on 16 vCPUs, summing to 28 min.", "r²SCAN single point, 8 runs: from 46 s (24 atoms, 546 k-points) to 8.7 min (72 atoms, 42 k-points, cell with vacuum) on 16 vCPUs, summing to 23 min.", "Together these used 17 vCPU-hours and 7 s of an H100.", "These runs were for 7 cuts of its faces together."]}}